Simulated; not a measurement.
{"formula": "Rb2NaAl6F21", "space_group": "C2", "property": "elastic stiffness", "method": {"name": "r²SCAN, from the stresses under small strains with the atoms relaxed, at 0 K", "program": "dft", "known_error": "In our tests of r²SCAN on semiconductors and insulators without moments, the bulk modulus was typically 6% from the measured one (167 crystals), and the shear modulus 4%, mostly too high (57)."}, "notes": ["The remaining notes are on the crystal's structure and ground state.", "The gap of a halide in r²SCAN is typically 25 to 35% too narrow, by our tests."], "caution": "Some of these results are doubtful; see the notes after them.", "structure": {"cell": {"a": 12.044, "b": 6.975, "c": 10.149, "beta": 113.2}, "sites": [["Rb", "4c", 0.1368, 0, 0.9067], ["Na", "2a", 0, 0.4787, 0], ["Al", "4c", 0.0635, 0.4651, 0.6909], ["Al", "4c", 0.1867, 0.2154, 0.31], ["Al", "4c", 0.1867, 0.716, 0.307], ["F", "2b", 0, 0.5127, 0.5], ["F", "4c", 0.0347, 0.6489, 0.2861], ["F", "4c", 0.0526, 0.2839, 0.3397], ["F", "4c", 0.1075, 0.2239, 0.1252], ["F", "4c", 0.1231, 0.4222, 0.8757], ["F", "4c", 0.1402, 0.717, 0.12], ["F", "4c", 0.1454, 0.9647, 0.3118], ["F", "4c", 0.1603, 0.2833, 0.6641], ["F", "4c", 0.1754, 0.6495, 0.712], ["F", "4c", 0.2308, 0.4656, 0.3133], ["F", "4c", 0.2305, 0.7045, 0.4989]], "relaxed_in": "r²SCAN", "starting_structure": "a measured one from the Crystallography Open Database"}, "values": {"bulk_modulus_GPa": null, "shear_modulus_GPa": null, "young_modulus_GPa": null, "poisson_ratio": null, "elastically_stable": null, "elastic_constants_GPa": null, "density_g_per_cm3": 3.2}, "ground_state": {"method": "r²SCAN", "program": "dft", "energy_above_hull_meV_per_atom": 1, "magnetic_order": "none"}, "notes_on_the_results": {"notes": ["A strain of about 1% moves atoms by up to 0.25 Å, too far for the stresses to be taken as linear in it, so there are no reliable elastic constants. The crystal is very soft along that motion, or unstable. Atoms of the site F6, counting that element's sites in the structure's order, move furthest, one of them roughly along [1−20], under the strain ε₂ = −1%, ε₄ = +1.5% (x along a and y in the plane of a and b).", "A linear fit to the stresses all the same gives, in GPa, C₁₁ = 149, C₁₂ = 36.8, C₁₃ = 11.0, C₂₂ = 137, C₂₃ = 12.3, C₃₃ = 75.2, C₄₄ = 31.1, C₅₅ = 29.2, C₆₆ = 54.1, C₁₅ = 0.5, C₂₅ = −1.8, C₃₅ = −0.2, C₄₆ = 0.4 (atoms relaxed under strains of about 1%, x along a and y in the plane of a and b). Hill's mean of those gives a bulk modulus of 50.1 GPa and a shear modulus of 41.0 GPa. These numbers may be far off, and don't count as results."]}, "run_times": {"this_property": ["r²SCAN relaxation in a fixed cell for the elastic constants, 8 runs (30 atoms, 63 k-points): from 29 s to 74 s (both of those: 4 steps) on 16 vCPUs (AMD EPYC), summing to 6.8 min."]}}